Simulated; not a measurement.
{"defect": "interstitial H", "place": "4.4 Å into the amorphous Al₂O₃ from interface 1, the upper As-terminated (001) face of GaAs under Al₂O₃", "stack": "Al₂O₃ on As-terminated GaAs(001)", "series": ["interstitial H in a stack of Al₂O₃ on As-terminated GaAs(001), by its depth at interface 2, the lower As-terminated (001) face of GaAs under Al₂O₃"], "model": "The clean cell has 242 atoms and is 11.3 × 11.3 Å in the plane. It repeats 19 Å of GaAs and 12 Å of amorphous Al₂O₃, with no vacuum. The cell is a periodic stack of 19 Å of GaAs(001), at its own r²SCAN lattice in the plane, and 12 Å of amorphous Al₂O₃, of about 3.1 g/cm³. The channel's two faces have 12 As–Al and 4 As–H bonds, and 4 As–As between their own atoms. The film has just enough oxygen to close every shell. The learned potentials NEP89 and PET-MAD melted the film and cooled it over about 110 ps, with restraints that kept the faces' chosen bonds, the layers and a small dipole, and kept it from crystallising. It was chosen from several such quenches for a clean gap and a weak field in the channel, in r²SCAN. r²SCAN made and undid 24 defects in it, to let it settle, and relaxed its atoms and its period. A real interface has many local structures, and this is only one model. Its faces' As was allowed to bond to the film's metal but not to O, which sets a large dipole. Eight As atoms there are threefold. In HSE06 the film's bands, and probably its defects' levels with them, lie 1.0 eV lower against the channel than on a cation-terminated (001) face, and the barrier for electrons is 0.4 eV in place of 1.4. Measured barriers are nearer the latter.", "method": "Plane-wave PAW DFT in our DFT code, with waves that fade out about a cutoff of 510 eV and end at 561, the one k-point (¼, ¼, ¼) and 0.01 eV of Gaussian smearing. The meta-GGA r²SCAN and the screened hybrid HSE06 each relaxed all the atoms, at a fixed lattice. The learned potential PET-MAD, which knows no charge, relaxed 70 starts near this site and proposed 28 forms. Rough neutral single points, and then the relaxed states' orbitals, suggested which charges could be stable with the Fermi level between about -1.7 and 1.6 eV on HSE06's scale below. No charge past ±4 was tried, nor past ±2 in a cell that differs from the clean one only by an O atom or an added H. r²SCAN relaxed the likeliest forms, and some that were built by rule, with the charge +1, 0 or −1. In each charge that it held, it also relaxed any new form among the lowest two that another learned potential found from those forms and 32 or more distortions. That search had two rounds, whose starts and forms are counted together, repeats included. The second had more and other distortions, and handed up to twice as many forms to r²SCAN. HSE06 relaxed the lowest of them and further starts, with the charge +1 or −1. Each charge's lowest state was then solved again, in every functional, with a free spin and a search for lower electronic states. A charge counts only if it stays at the defect. Its periodic images are removed by this study's own solution of Komsa and Pasquarello's model, with a Gaussian charge and a fitted dipole between layers of calculated permittivity, lined up at the far atoms. As a check, HSE06 relaxed each state again in a cell of twice the area, without that search. A layer's band edges are calculated apart, in the same functional on a k-mesh, and lined up by the potential at its inner atoms. They are the bulk material's, and lack a thin layer's confinement, though a monolayer's are those of the lone sheet. A crystal's have r²SCAN's shift from spin–orbit coupling, which nothing else has, and a glass's lie in the tails of its bands. No energy has vibrations or temperature.", "known_errors": "Against 10 measured levels of dangling bonds at Si and SiC under SiO₂, HSE06 was 0.58 eV off on average (28% of the gap). That failed our check, as it did no better between like cases than predicting no change. On Si its +1/0 levels were on average 0.31 eV too low (28%), and its 0/−1 levels 0.13 eV too high (12%). On SiC those of a C adatom over a second-layer C, which may not be the measured centre, were 2.01 eV too high (62%). Against 46 measured levels of main-group defects in bulk crystals, placed in the middle of such stacks' channels, HSE06 gave a value for 43, and was 0.13 eV off on average (7% of the gap). That missed our marks, but beat predicting no change between like cases. Against 24 measured levels of transition metals placed likewise, HSE06 was 0.18 eV off on average (13% of the gap). That passed our check. Against 9 measured levels in insulators, which are less surely assigned, HSE06 gave a value for 7, and was 0.54 eV off on average (8% of the insulator's calculated gap), mostly too low. That missed our marks, but beat predicting no change between like cases. Against 36 measured valence offsets at insulators, HSE06 was 0.73 eV off on average (36% of their size), mostly too low. That missed our marks, but beat predicting no change between like cases. HSE06's isotropic hyperfine couplings were a median of 22% from 9 measured ones. That missed our marks, but beat predicting no change between like cases. This stack's HSE06 barrier for holes from GaAs into amorphous Al₂O₃, as a mean over its interfaces, is 1.01 eV (36%) over the median of 3 laboratories' measurements, which span 0.7 eV. This stack's HSE06 barrier for electrons from the valence edge of GaAs into amorphous Al₂O₃, as a mean over its interfaces, is 1.87 eV (54%) under the median of 2 laboratories' measurements. A 4×4 k-mesh moved r²SCAN's formation energies of seven defects by up to 0.03 eV (about 1%) in a stack on Si that is 12 Å wide, and a Si vacancy's by 0.18 eV (about 5%) in one of 11 Å. The search for forms had one round unless the method says two, and it can miss a lower one, above all in a glass. After one round, a harder search put some charge over 0.1 eV lower in r²SCAN in 18 of 70 random defects, by 0.55 eV on average (19% of those formation energies) and up to 1.3. After two, a third round did so in 8 of 50 others, by 0.47 eV on average (23% of those formation energies) and up to 1.0. A state with fewer than two unpaired electrons had our DFT code's light search for lower electronic states, and its standard one lowered none of 180 such states. In 139 defects, VASP's r²SCAN levels on the same structures differed by 0.02 eV on average (0.8% of the first layer's HSE06 gap).", "notes": ["The defect may have further levels in its own layer's wider gap, since a charge whose orbital lies in the bands of GaAs can't be kept on it here.", "In charge −1 it lies 5.9 Å into the amorphous Al₂O₃ from interface 2, the lower As-terminated (001) face of GaAs under Al₂O₃."], "conventions": "Edges, levels and orbitals count from each functional's own valence edge of GaAs, where that layer comes nearest to the defect. A formation energy has the Fermi level there, and exchanges atoms with H₂ molecules. Atoms keep their numbers in the clean stack. The near atoms' places count from the defect's centre, with z across the layers. Each is at its periodic image nearest that, so a bond may cross the cell's edge. An IAO charge is an atom's charge in our DFT code's intrinsic atomic orbitals. A distortion includes any shift of whole layers against each other, which so small a cell can exaggerate.", "band_edges_eV": {"HSE06": {"GaAs": {"valence": 0.0, "conduction": 1.25}, "amorphous Al₂O₃": {"valence": -3.91, "conduction": 1.52}}, "HISS": {"GaAs": {"valence": 0.0, "conduction": 1.62}, "amorphous Al₂O₃": {"valence": -4.51, "conduction": 2.0}}, "TASK": {"GaAs": {"valence": 0.0, "conduction": 1.56}, "amorphous Al₂O₃": {"valence": -3.64, "conduction": 2.48}}, "r²SCAN": {"GaAs": {"valence": 0.0, "conduction": 0.85}, "amorphous Al₂O₃": {"valence": -3.28, "conduction": 1.09}}, "G₀W₀ from HSE06, in the bulk crystal, on HSE06's scale, with no like correction to the defect's levels": {"known_error": "G₀W₀'s edges aren't shown to be better than the hybrids'. It has no vertex terms or vibrations, its gap of Si is 1.41 eV, or 26% over the 1.12 measured at room temperature, and a start from r²SCAN made seven crystals' gaps 6 to 15% narrower.", "GaAs": {"valence": -0.58, "conduction": 0.91}}}, "lowest held charges as the Fermi level rises through the gap of GaAs": {"HSE06": ["+1", "−1"], "HISS": ["+1", "−1"], "TASK": ["−1"], "r²SCAN": ["−1"]}, "charge_transition_levels": [{"charges": "+1/−1", "eV": {"HSE06": 0.17, "HISS": 0.29, "TASK": -0.08, "r²SCAN": -0.11}, "against GaAs": {"in the gap": ["HSE06", "HISS"], "under the valence edge": ["TASK", "r²SCAN"]}, "in_HSE06": {"both_charges_can_be_the_lowest": true, "mass_weighted_distortion_angstrom_root_u": 11.8, "note": "The two charges differ in their bonds, so the distortion and any relaxation energy include that rebonding, which may have a barrier.", "from the edges of GaAs, eV": {"over_valence": 0.17, "under_conduction": 1.08}, "from the edges of amorphous Al₂O₃, eV": {"over_valence": 4.08, "under_conduction": 1.35}, "eV in a cell of twice the area": 0.1}}], "charge_states": [{"charge": "+1", "formation_energy_eV": {"HSE06": 0.27, "HISS": 0.15, "r²SCAN": 0.56}, "in_HSE06": {"net_spin_moment_mu_B": 0, "atoms": [{"atom": "H243", "bonds_angstrom": {"O172": 0.955}, "iao_charge": 0.37}, {"atom": "Al128", "bonds_angstrom": {"O139": 1.779, "O164": 1.791, "O112": 1.839, "As98": 2.499}, "bond_angles_degrees": [103.1, 105.1, 109.7, 111.7, 113.3, 113.5], "iao_charge": 1.15, "iao_charge_in_the_clean_stack": 1.35}, {"atom": "O172", "bonds_angstrom": {"H243": 0.955, "Al191": 1.758}, "bond_angles_degrees": [114.9], "iao_charge": -0.85, "iao_charge_in_the_clean_stack": -0.91}, {"atom": "Al190", "bonds_angstrom": {"O199": 1.727, "O201": 1.753, "O156": 1.801, "O131": 1.809}, "bond_angles_degrees": [101.0, 104.5, 104.7, 107.6, 116.3, 121.1], "iao_charge": 1.39, "iao_charge_in_the_clean_stack": 1.35}], "new_bonds_angstrom": {"As98–Al128": 2.5, "O172–H243": 0.95}, "broken_bonds_angstrom": {"Al128–O172": 3.32, "O172–Al190": 3.05}, "largest_move_of_a_host_atom_angstrom": {"within 5 Å": 1.44, "beyond": 0.19}, "included_correction_for_periodic_images_eV": -0.01, "near_atoms_angstrom": {"H243": [0.0, 0.0, 0.0], "O172": [-0.89, -0.22, 0.28], "Al191": [-1.11, -0.3, 2.02], "O222": [0.6, 0.49, 2.5], "O164": [-0.72, 0.73, -2.56], "O156": [1.15, -2.51, -0.05], "O241": [-2.0, 2.3, -0.27], "O199": [-0.81, -2.1, 2.18], "O129": [0.94, 3.01, 0.52], "Al190": [-0.24, -3.13, 0.92], "Al207": [1.01, 2.2, 2.2], "O112": [-0.34, -2.28, -2.41], "Al234": [1.41, -2.39, -1.85], "Al119": [-1.83, 1.99, -1.97], "Al128": [-1.41, -0.88, -2.94], "O115": [2.73, -0.98, 1.73], "Al226": [-0.81, 3.29, 0.61], "O139": [-2.99, -0.85, -2.11], "O201": [-1.34, -3.81, -0.27], "O131": [0.31, -4.63, 1.77], "As98": [-1.95, -1.1, -5.37]}}, "change of HSE06's formation energy in a cell of twice the area, eV": 0.12, "higher_forms_without_the_electronic_search": {"HSE06": [{"eV_higher": 0.04, "net_spin_moment_mu_B": 0, "new_bonds_angstrom": {"As98–Al128": 2.49, "O172–H243": 0.95}, "broken_bonds_angstrom": {"Al128–O172": 3.4, "O172–Al190": 2.96, "Al180–O194": 2.68, "O215–Al223": 2.64}}], "r²SCAN": [{"eV_higher": 0.03, "net_spin_moment_mu_B": 0, "new_bonds_angstrom": {"As98–Al128": 2.49, "O172–H243": 0.96}, "broken_bonds_angstrom": {"Al128–O172": 3.4, "O172–Al190": 2.94, "Al180–O194": 2.71, "O215–Al223": 2.67}}, {"eV_higher": 0.35, "net_spin_moment_mu_B": 0, "new_bonds_angstrom": {"O172–H243": 0.97}, "broken_bonds_angstrom": {"O172–Al190": 3.0}}, {"eV_higher": 1.24, "net_spin_moment_mu_B": 0, "new_bonds_angstrom": {"O222–H243": 0.98}, "broken_bonds_angstrom": {"O172–Al190": 2.88, "Al180–O194": 2.81, "Al191–O222": 2.66, "O215–Al223": 2.66}}]}}, {"charge": "−1", "formation_energy_eV": {"HSE06": 0.61, "HISS": 0.72, "r²SCAN": 0.35}, "in_HSE06": {"net_spin_moment_mu_B": 0, "atoms": [{"atom": "H243", "bonds_angstrom": {"Al113": 1.7}, "iao_charge": -0.28}], "new_bonds_angstrom": {"Al113–H243": 1.7}, "largest_move_of_a_host_atom_angstrom": {"within 5 Å": 0.36, "beyond": 0.1}, "localised_orbitals": [{"eV": -3.15, "spin": "both", "filling": 1.0, "share_on_the_near_atoms": 0.68, "largest_shares": {"H243": 0.31, "O199": 0.09, "O157": 0.06, "O115": 0.06}}], "included_correction_for_periodic_images_eV": 0.07, "near_atoms_angstrom": {"O172": [-0.75, -0.96, 0.23], "Al128": [-1.04, -0.82, -1.49], "Al191": [-1.13, -0.46, 1.95], "O164": [-0.54, 0.75, -2.2], "O222": [0.57, 0.37, 2.34], "O241": [-1.91, 2.23, -0.22], "Al190": [-0.16, -2.83, 0.89], "O156": [1.31, -2.69, -0.2], "O129": [1.01, 2.98, 0.51], "Al207": [1.08, 2.09, 2.16], "O112": [-0.2, -2.25, -2.28], "Al119": [-1.73, 2.05, -1.95], "H243": [1.28, -2.28, 2.09], "O199": [-1.1, -2.23, 2.28], "O115": [2.91, -0.85, 1.5], "Al226": [-0.72, 3.3, 0.63], "Al234": [1.58, -2.46, -1.92], "Al113": [1.74, -0.88, 2.95]}}, "change of HSE06's formation energy in a cell of twice the area, eV": -0.01, "higher_forms_without_the_electronic_search": {"r²SCAN": [{"eV_higher": 0.43, "net_spin_moment_mu_B": 0, "new_bonds_angstrom": {"Al128–H243": 1.85, "Al234–H243": 1.72}}, {"eV_higher": 0.62, "net_spin_moment_mu_B": 0, "new_bonds_angstrom": {"Al151–H243": 1.74, "Al207–H243": 1.69}, "broken_bonds_angstrom": {"O109–Al207": 3.56, "O215–Al223": 2.59}}, {"eV_higher": 0.7, "net_spin_moment_mu_B": 0, "new_bonds_angstrom": {"Al191–H243": 1.58}, "broken_bonds_angstrom": {"O109–Al207": 2.54, "Al180–O194": 2.76, "Al191–O222": 2.83, "O215–Al223": 2.8}}, {"eV_higher": 0.92, "net_spin_moment_mu_B": 0, "new_bonds_angstrom": {"Al151–H243": 1.67}, "broken_bonds_angstrom": {"O215–Al223": 2.77}}, {"eV_higher": 1.11, "net_spin_moment_mu_B": 0, "new_bonds_angstrom": {"Al207–H243": 1.63}, "broken_bonds_angstrom": {"O120–Al207": 2.88, "O132–Al174": 2.76}}]}}], "charges_tried_and_not_held": {"r²SCAN": {"0": "a hole lay in the stack's own filled states, wholly or in part"}}, "agreement_of_the_functionals": {"formation_energies_of_one_sign": "2 of 2"}, "run_times": ["r²SCAN relaxation in our DFT code, 26 runs (242 to 243 atoms): 137 to 2,585 s each on 16 vCPUs (AMD EPYC, Intel Xeon, Intel Xeon 6975P-C, Intel Xeon Platinum 8488C).", "search of the defect's forms with the learned potential PET-MAD, 2 runs (243 atoms): 442 to 553 s each on 16 vCPUs (AMD EPYC).", "r²SCAN single point with a search for lower states in our DFT code, 3 runs (242 to 243 atoms): 100 to 206 s each on 32 vCPUs (AMD EPYC, Intel Xeon).", "r²SCAN rough single points on the proposed forms in our DFT code, 5 runs (243 atoms): 115 to 200 s each on 16 vCPUs (AMD EPYC, Intel Xeon, Intel Xeon 6975P-C).", "relaxations with a learned potential, and not DFT, 4 runs (243 atoms): 8 to 16 s each on one shared H100.", "HSE06 relaxation in our DFT code, 2 runs (242 to 484 atoms): 32 to 51 s each on one H200.", "HSE06 single point with a search for lower states in our DFT code (242 atoms): 48 s on one H200.", "HSE06 relaxation in our DFT code, 3 runs (243 atoms): 227 to 489 s each on 32 vCPUs (AMD EPYC, AMD EPYC 9755).", "HSE06 single point with a search for lower states in our DFT code, 2 runs (243 atoms): 1,303 to 2,034 s each on 32 vCPUs (AMD EPYC, Intel Xeon).", "HISS single point with a search for lower states in our DFT code, 2 runs (243 atoms): 910 to 989 s each on 32 vCPUs (AMD EPYC).", "HISS single point with a search for lower states in our DFT code (242 atoms): 74 s on one H200.", "TASK single point with a search for lower states in our DFT code, 3 runs (242 to 243 atoms): 99 to 344 s each on 32 vCPUs (AMD EPYC, Intel Xeon).", "HSE06 relaxation in our DFT code, 2 runs (485 atoms): 62 to 63 s each on one H100."]}